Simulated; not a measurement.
{"formula": "MoFe4Al3", "space_group": "P4/mmm", "property": "magnetic moments under pressure", "method": {"name": "r²SCAN, from cells of slightly less and more volume with the shape and atoms relaxed, at 0 K", "program": "dft", "known_error": "In our tests of r²SCAN on three strongly magnetic metals, the net moment's fall with pressure was within 12% of the measured one in two of them, but three times too small in YFe₂, and in 29 crystals whose d ln m/d ln V was 1 or more, another meta-GGA found no magnetic order in half, and typically differed by a factor of two in the rest."}, "notes": ["The remaining notes are on the crystal's structure and ground state.", "r²SCAN puts the magnetic metals Cr, Fe and Co too low in energy beside many of their compounds, so one that has been made can seem unstable, most of all where that element is among its competing phases.", "r²SCAN can give a metal moments that are too large, or that the real one lacks, and can choose the wrong order."], "caution": "The crystal's structure or ground state is in some doubt; see the notes after the results.", "structure": {"cell": {"a": 4.247, "c": 5.689}, "sites": [["Mo", "1a", 0, 0, 0], ["Fe", "4i", 0, 0.5, 0.2553], ["Al", "1b", 0, 0, 0.5], ["Al", "1c", 0.5, 0.5, 0], ["Al", "1d", 0.5, 0.5, 0.5]], "relaxed_in": "r²SCAN", "starting_structure": "a calculated one from the Alexandria database"}, "values": {"log_moment_slope_with_log_volume": 1.68, "hydrostatic_bulk_modulus_GPa": 133}, "ground_state": {"method": "r²SCAN", "program": "dft", "energy_above_hull_meV_per_atom": 105, "magnetic_order": "antiferromagnetic"}, "notes_on_the_results": {"notes": ["With 2% less and more volume (steps of 0.02 in ln V), and the shape and atoms relaxed, in the same magnetic order, the pressure changes by +2.72 and −2.60 GPa, which is a bulk modulus of 133 GPa. Each 1% of volume changes a by 0.38% and c by 0.24%.", "The integral of the spin density's size, which is 1.29 μB per atom, changes by −3.57% when squeezed and by +3.16% when stretched, so d ln m/d ln V is 1.68.", "The remaining notes are on the crystal's structure and ground state.", "In its magnetic order, a distortion strains the crystal by up to 0.9%, which is averaged out in the structure that is given."]}, "run_times": {"this_property": ["r²SCAN relaxation in a fixed cell, 8 runs (16 atoms, 432 k-points, spin-polarised): from 18 s (1 step) to 77 s (3 steps) on 16 vCPUs, summing to 5.6 min."]}}